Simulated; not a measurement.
{"material": "amorphous C₉₄H₆ at 3.468 g/cm³", "nominal_atomic_percent": {"C": 94.0, "H": 6.0}, "how_its_cells_were_made": "Learned potentials (NEPs) cooled 6 melts of about 102 atoms (starting temperature 4000 K) at 35 to 140 K/ps, at the stated density. Of several coolings of each, the amorphous one of lowest energy was annealed by the learned potential PET-MAD. The amorphous ones were 6 from NEP89. VASP, in r²SCAN+rVV10 without spin, then relaxed each glass's atoms at 0 K. Springs hindered gas molecules from forming while it was hot. The density is an input. So fast a quench leaves far more dangling bonds than a real film has, and the composition may really crystallise or unmix.", "cell": "Number 4 of 6. One cell's values scatter about the glass's.", "atoms_in_the_cell": {"C": 96, "H": 6}, "structure": {"method": "A learned potential's quench, last relaxed in r²SCAN+rVV10 by our DFT code.", "cubic_cell_side_angstrom": 8.218, "positions_angstrom": {"C": [[1.15, 6.48, 6.11], [3.65, 4.29, 2.25], [6.77, 4.79, 7.83], [7.22, 3.55, 0.49], [2.67, 1.13, 4.13], [0.4, 0.13, 4.89], [5.8, 7.64, 7.37], [0.67, 5.88, 8.18], [0.31, 1.53, 2.94], [1.78, 5.15, 5.69], [3.38, 4.14, 3.68], [5.58, 5.38, 2.97], [0.95, 2.14, 0.35], [1.24, 4.89, 4.33], [3.63, 5.61, 4.32], [7.54, 6.09, 7.62], [0.95, 0.21, 2.6], [2.38, 4.24, 0.35], [4.69, 0.38, 5.04], [6.12, 6.83, 1.35], [1.83, 2.25, 4.71], [5.27, 6.23, 6.72], [3.85, 6.49, 6.43], [6.7, 2.68, 7.54], [6.77, 3.87, 6.63], [0.88, 6.48, 1.25], [4.14, 3.97, 5.81], [3.06, 6.49, 7.66], [1.13, 4.43, 7.92], [5.36, 2.35, 7.91], [4.91, 1.19, 3.04], [4.44, 1.85, 1.83], [4.98, 6.03, 0.84], [0.48, 1.6, 4.51], [0.25, 0.98, 7.85], [7.3, 5.82, 4.91], [3.75, 7.96, 5.91], [3.89, 7.03, 0.51], [1.55, 6.21, 3.53], [7.74, 2.25, 5.44], [8.03, 4.58, 4.61], [7.04, 3.3, 2.05], [3.77, 0.67, 7.09], [3.31, 7.62, 2.83], [7.69, 0.12, 0.58], [4.57, 1.88, 6.74], [1.97, 3.63, 3.88], [4.63, 0.05, 8.17], [7.33, 7.93, 5.5], [0.49, 7.73, 1.43], [3.27, 6.64, 1.84], [2.44, 1.15, 7.35], [7.39, 6.8, 3.61], [5.68, 3.35, 4.31], [1.2, 3.93, 6.47], [1.62, 6.82, 7.46], [2.41, 4.57, 1.61], [6.7, 0.97, 1.26], [4.71, 7.98, 2.87], [6.61, 7.91, 4.13], [0.55, 7.37, 3.64], [8.03, 3.68, 5.81], [1.42, 7.9, 5.75], [6.35, 1.23, 3.54], [7.17, 1.76, 2.4], [4.7, 3.57, 0.28], [4.04, 1.55, 4.2], [2.8, 6.85, 4.0], [6.37, 2.1, 4.76], [2.62, 8.03, 5.0], [3.52, 2.97, 6.63], [0.4, 3.35, 0.33], [6.85, 7.22, 0.11], [3.29, 3.25, 8.09], [4.22, 3.16, 4.45], [4.38, 5.56, 2.07], [2.44, 1.97, 0.38], [5.34, 5.08, 7.99], [2.15, 2.56, 6.21], [5.24, 7.51, 4.11], [6.77, 6.1, 2.45], [5.34, 1.23, 0.72], [4.68, 3.36, 1.81], [5.56, 1.28, 5.75], [2.42, 0.61, 2.68], [5.86, 5.63, 5.4], [7.86, 6.53, 6.09], [1.38, 0.15, 7.21], [6.53, 0.47, 6.48], [1.92, 5.91, 2.04], [5.67, 4.2, 5.62], [3.02, 1.48, 1.63], [7.47, 1.56, 6.9], [5.84, 3.84, 2.8], [3.31, 5.28, 5.67], [5.06, 6.01, 4.25]], "H": [[1.63, 3.41, 2.88], [0.95, 2.24, 2.47], [3.07, 5.43, 7.9], [7.61, 4.08, 3.78], [7.97, 3.72, 2.4], [7.5, 5.41, 2.03]]}}, "density": {"method": "It's an input.", "g_per_cm3": 3.47}, "pressure": {"method": "The static pressure at that density, in r²SCAN+rVV10 by our DFT code.", "known_error": "It was within 1.5 GPa of VASP's in 19 films. It depends on the quench, and isn't a prediction of a deposited film's stress.", "caution": "Some of these results are doubtful; see the notes after them.", "gpa": 37.7, "notes_on_the_results": {"caution": ["At this density the quenched network is strongly compressed, so the values below aren't those of a film that is free of stress."]}}, "thermal_conductivity": {"method": "Calculated by the harmonic theory of Allen and Feldman, in r²SCAN+rVV10 without spin, by our plane-wave PAW DFT code. That relaxed the cell's atoms again at its volume, to 0.003 eV/Å, and found its force constants by perturbation theory, at 500 eV and the k-point (¼, ¼, ¼). They were interpolated to 4×4×4 wavevectors, with the long-ranged forces of the Born charges. A mode's diffusivity sums its couplings to the others by the heat flux, and we gave that sum's delta function a Gaussian's standard deviation of 3.4 meV, which is four spacings of the lower half of the modes. The modes have Bose–Einstein statistics, and the structure is frozen at every temperature. Anharmonicity, the long free paths of sound waves, any electrons' heat and a film's interfaces are left out.", "known_error": "It failed its check, and can read far too low. For 17 films of silicon nitride, silicon and carbon at room temperature, it gave a median 0.7 of the measured value, and 0.4 to 1.0 for eight in ten. It told them apart no better than one constant does. Hydrogenated silicon came out at a third of the measured value, and a bulk diamond-like carbon at under a tenth. Three carbon films read 0.8 to 1.5 at room temperature, and 0.4 to 0.9 at 100 K.", "cautions": ["Some of these results are doubtful; see the notes after them."], "at_300_k_w_per_m_k": 2.6, "along_x_y_and_z_at_300_k_w_per_m_k": [2.95, 2.52, 2.33], "by_temperature_w_per_m_k": {"100 K": 0.45, "150 K": 0.97, "200 K": 1.55, "250 K": 2.1, "300 K": 2.6, "400 K": 3.38, "500 K": 3.91, "600 K": 4.28}, "notes_on_the_results": {"cautions": ["In this cell, halving or doubling the Gaussian changes the value at 300 K by 21%.", "In this cell, halving or doubling the Gaussian changes the value at 100 K by 59%."]}}, "dielectric_response": {"method": "Perturbation theory in r²SCAN+rVV10 by our DFT code, on a shifted 2×2×2 mesh, with the ions' part from the harmonic modes at Γ. One soft mode can dominate that part in a cell.", "known_error": "These weren't checked against measurements, and defect levels in a quenched cell's gap can inflate them. In 16 cells the electronic constant was a median 7% above that of a method in VASP, and the static one 11%.", "electronic_dielectric_constant": 7.02, "static_dielectric_constant": 7.22, "mean_born_charges_e": {"C": 0.0, "H": 0.05}}, "run_times": ["r²SCAN+rVV10 relaxation, perturbation theory with a field and Allen–Feldman sums in our DFT code (102 atoms): 298 s on 16 vCPUs (AMD EPYC)."]}